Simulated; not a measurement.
{"formula": "C9H20Cl2N2O5Pt", "space_group": "P-1", "property": "orbital make-up of the electronic states", "method": {"name": "r²SCAN+rVV10, with Löwdin's projections of the states", "program": "our DFT code", "known_error": "In our tests on 61 crystals, our DFT code and VASP agreed within 0.05 eV on a centre and 1 point on a share nine times in ten, but another choice of orbitals often changes a share by 10 to 60% of itself, and typically moves a centre by 0.1 eV, or by 0.3 for an early metal's d and 0.7 for a metal's p."}, "notes": ["Our DFT code projects the states on free atoms' orbitals, made orthogonal by Löwdin's method, and our own script averages over energy, so counts and shares are approximate.", "A shell's centre is the mean energy of the middle 80% of its filled states, over all its element's atoms, and its marks are the means around their 10% and 90% points. Its count includes its share of the bonds, so a formally empty shell has one too.", "What a shell has below the lowest energy that is counted, as in the 2s bands of N, O and F, is left out, so its count can be short.", "Energies are from the valence-band top, and states are counted down to −12 eV. A shell may have gaps between its marks, so its centre is a mean and needn't be a level. Weight in a distant band can pull a mark far out, and the centre too.", "The shares of the highest filled and the lowest empty state are means over any states that are degenerate with them. Those within 0.3 eV can differ, since a flatter band nearby can outweigh that state.", "The rest of the states lies in shells that aren't named, such as most elements' outer s, or in no orbital, as between the atoms. Most metals' empty p shells aren't projected on, so their neighbours' counts and shares take in part of that weight.", "These states are calculated without spin–orbit coupling, which would split Pt 5d.", "The remaining notes are on the crystal's structure and ground state.", "In a crystal of molecules, the gap in r²SCAN+rVV10 was typically 35 to 45% narrower than by G₀W₀ in our tests."], "values": {"filled_shells": {"N 2p": {"electrons_per_atom": 3.6, "centre_eV": -5.77, "lower_mark_eV": -9.1, "upper_mark_eV": -2.0}, "H 1s": {"electrons_per_atom": 0.6, "centre_eV": -5.18, "lower_mark_eV": -9.8, "upper_mark_eV": -2.6}, "Pt 5d": {"electrons_per_atom": 7.9, "centre_eV": -3.21, "lower_mark_eV": -6.6, "upper_mark_eV": -0.4}, "C 2p": {"electrons_per_atom": 2.8, "centre_eV": -5.01, "lower_mark_eV": -8.3, "upper_mark_eV": -2.6}, "O 2p": {"electrons_per_atom": 4.6, "centre_eV": -3.27, "lower_mark_eV": -7.2, "upper_mark_eV": -0.5}, "Cl 3p": {"electrons_per_atom": 5.5, "centre_eV": -1.69, "lower_mark_eV": -4.2, "upper_mark_eV": -0.6}}, "shares_within_0.3_eV_of_the_valence_band_top_percent": {"O 2p": 60, "Pt 5d": 24, "Cl 3p": 7, "C 2p": 4, "N 2p": 3, "H 1s": 1, "the rest": 2}, "shares_within_0.3_eV_of_the_conduction_band_bottom_percent": {"Pt 5d": 41, "Cl 3p": 22, "N 2p": 21, "H 1s": 3, "O 2p": 2, "C 2p": 2, "the rest": 9}, "shares_of_the_highest_filled_state_percent": {"O 2p": 58, "Pt 5d": 29, "Cl 3p": 6, "N 2p": 3, "C 2p": 2, "H 1s": 1, "the rest": 2}, "shares_of_the_lowest_empty_state_percent": {"Pt 5d": 42, "Cl 3p": 22, "N 2p": 18, "H 1s": 4, "O 2p": 3, "C 2p": 1, "the rest": 9}}, "structure": {"cell": {"a": 8.04, "b": 8.316, "c": 10.897, "alpha": 89.02, "beta": 79.42, "gamma": 83.83}, "sites": [["N", "2i", 0.0235, 0.3763, 0.3375], ["N", "2i", 0.2841, 0.1301, 0.3538], ["H", "2i", -0.0115, 0.6047, 0.755], ["H", "2i", 0.0499, 0.535, 0.6036], ["H", "2i", 0.0436, 0.7886, 0.5203], ["H", "2i", 0.0991, 0.9678, 0.3474], ["H", "2i", 0.0885, 0.8552, 0.9583], ["H", "2i", 0.1086, 0.357, 0.8572], ["H", "2i", 0.1361, 0.0976, 0.2177], ["H", "2i", 0.1393, 0.808, 0.6528], ["H", "2i", 0.1803, 0.1305, 0.5482], ["H", "2i", 0.2272, 0.8427, 0.0702], ["H", "2i", 0.3029, 0.9473, 0.4867], ["H", "2i", 0.3096, 0.7979, 0.9088], ["H", "2i", 0.2917, 0.305, 0.745], ["H", "2i", 0.3123, 0.4575, 0.5395], ["H", "2i", 0.3725, 0.4691, 0.9011], ["H", "2i", 0.403, 0.1239, 0.5101], ["H", "2i", 0.417, 0.9116, 0.28], ["H", "2i", 0.4261, 0.0779, 0.1735], ["H", "2i", 0.4621, 0.2736, 0.9257], ["H", "2i", 0.453, 0.9306, 0.7048], ["Pt", "2i", 0.2767, 0.3829, 0.332], ["C", "2i", 0.0221, 0.7862, 0.622], ["C", "2i", 0.1207, 0.0915, 0.3192], ["C", "2i", 0.2019, 0.1124, 0.8557], ["C", "2i", 0.215, 0.8727, 0.9745], ["C", "2i", 0.2342, 0.287, 0.8426], ["C", "2i", 0.2473, 0.3603, 0.0637], ["C", "2i", 0.292, 0.0795, 0.4839], ["C", "2i", 0.3406, 0.3476, 0.93], ["C", "2i", 0.4291, 0.0411, 0.2694], ["O", "2i", 0.0906, 0.3786, 0.0888], ["O", "2i", 0.1418, 0.0411, 0.7808], ["O", "2i", 0.2158, 0.4126, 0.516], ["O", "2i", 0.2452, 0.041, 0.9585], ["O", "2i", 0.35, 0.3507, 0.1434], ["Cl", "2i", 0.2438, 0.6608, 0.3031], ["Cl", "2i", 0.4328, 0.6206, 0.6602]], "relaxed_in": "r²SCAN+rVV10", "starting_structure": "a measured one from the Crystallography Open Database"}, "ground_state": {"method": "r²SCAN+rVV10", "program": "our DFT code", "energy_above_hull_meV_per_atom": 196, "magnetic_order": "none"}, "run_times": {"this_property": ["Our DFT code, r²SCAN+rVV10 single point with density of states (78 atoms, 36 k-points, 294-point k-mesh for the density of states): 4.5 min on 16 vCPUs (Intel Xeon)."]}}